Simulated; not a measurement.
{"series": "Permittivity and gap: a (001) superlattice of rock-salt MgO and another oxide, with 2 and 2 planes of cations in turn, stress-free", "what_changes": "that oxide", "about": "These values are gathered from the members' own records, and the series may have further members that aren't given here. A pair of members is compared in the methods that have both. The methods disagree on it if two put it in opposite orders, each by more than any stated margin, and it's otherwise too close to tell if one is within that margin. Signs are counted likewise. A percentage is null where the mean size is within the margin. Agreement between methods doesn't show that they're right.", "quantities": [{"quantity": "1000 over the static permittivity normal to the layers", "methods_and_checks": ["DFT in VASP at 0 K, in small ordered cells, from structures that the learned potential PET-MAD proposed. Each functional has its own relaxations. Of the checks against measurements that bear on such cells, r²SCAN+rVV10 passed 2 and missed none, as the members' records say. None was of a superlattice. Measured films of about Mg₁₃Be₃O₁₆ have a permittivity of 18 (Lee and others), nearly twice MgO's, which this method misses: r²SCAN+rVV10 gives about 9.6, against MgO's 9.5."], "members": [{"member": "BeO", "note": "It has no value, as its own record explains."}, {"member": "CaO", "r²SCAN+rVV10": 92.5, "PBEsol": 86.0, "LDA": 91.2}, {"member": "ZnO", "r²SCAN+rVV10": 71.5, "PBEsol": 66.1, "LDA": 71.4}], "agreement": {"margin": 0.7, "all methods": {"on_each_member's_sign": {"agree": 2, "disagree": 0}, "on_each_pair's_order": {"agree": 1, "disagree": 0}}, "PBEsol against r²SCAN+rVV10": {"on_each_member's_sign": {"agree": 2, "disagree": 0}, "on_each_pair's_order": {"agree": 1, "disagree": 0}, "mean_difference": -5.95, "mean_absolute_difference_as_percent_of_the_mean_size": 7.3, "mean_absolute_difference_in_changes_between_members_as_percent_of_their_mean_size": 5.2}, "LDA against r²SCAN+rVV10": {"on_each_member's_sign": {"agree": 2, "disagree": 0}, "on_each_pair's_order": {"agree": 1, "disagree": 0}, "mean_difference": -0.7, "mean_absolute_difference_as_percent_of_the_mean_size": 0.9, "mean_absolute_difference_in_changes_between_members_as_percent_of_their_mean_size": 5.7}}}, {"quantity": "1000 over the mean static permittivity", "methods_and_checks": ["DFT in VASP at 0 K, in small ordered cells, from structures that the learned potential PET-MAD proposed. Each functional has its own relaxations. Of the checks against measurements that bear on such cells, r²SCAN+rVV10 passed 2 and missed none, as the members' records say. None was of a superlattice. Measured films of about Mg₁₃Be₃O₁₆ have a permittivity of 18 (Lee and others), nearly twice MgO's, which this method misses: r²SCAN+rVV10 gives about 9.6, against MgO's 9.5."], "members": [{"member": "BeO", "note": "It has no value, as its own record explains."}, {"member": "CaO", "r²SCAN+rVV10": 29.1, "PBEsol": 33.4, "LDA": 39.7}, {"member": "ZnO", "r²SCAN+rVV10": 68.8, "PBEsol": 61.7, "LDA": 66.6}], "agreement": {"margin": 0.6, "all methods": {"on_each_member's_sign": {"agree": 2, "disagree": 0}, "on_each_pair's_order": {"agree": 1, "disagree": 0}}, "PBEsol against r²SCAN+rVV10": {"on_each_member's_sign": {"agree": 2, "disagree": 0}, "on_each_pair's_order": {"agree": 1, "disagree": 0}, "mean_difference": -1.4, "mean_absolute_difference_as_percent_of_the_mean_size": 11.6, "mean_absolute_difference_in_changes_between_members_as_percent_of_their_mean_size": 28.7}, "LDA against r²SCAN+rVV10": {"on_each_member's_sign": {"agree": 2, "disagree": 0}, "on_each_pair's_order": {"agree": 1, "disagree": 0}, "mean_difference": 4.2, "mean_absolute_difference_as_percent_of_the_mean_size": 13.1, "mean_absolute_difference_in_changes_between_members_as_percent_of_their_mean_size": 32.2}}}, {"quantity": "the permittivity between fields of ±1 MV/cm normal to the layers", "methods_and_checks": ["DFT in VASP at 0 K, in small ordered cells, from structures that the learned potential PET-MAD proposed. Each functional has its own relaxations. For such cells it has no check against measurements."], "members": [{"member": "BeO", "note": "It has no value, as its own record explains."}, {"member": "CaO", "r²SCAN+rVV10": 10.8, "PBEsol": 11.6, "LDA": 11.0}, {"member": "ZnO", "r²SCAN+rVV10": 13.5, "PBEsol": 15.1, "LDA": 14.0}], "agreement": {"margin": 0.4, "all methods": {"on_each_member's_sign": {"agree": 2, "disagree": 0}, "on_each_pair's_order": {"agree": 1, "disagree": 0}}, "PBEsol against r²SCAN+rVV10": {"on_each_member's_sign": {"agree": 2, "disagree": 0}, "on_each_pair's_order": {"agree": 1, "disagree": 0}, "mean_difference": 1.2, "mean_absolute_difference_as_percent_of_the_mean_size": 9.9, "mean_absolute_difference_in_changes_between_members_as_percent_of_their_mean_size": 29.6}, "LDA against r²SCAN+rVV10": {"on_each_member's_sign": {"agree": 2, "disagree": 0}, "on_each_pair's_order": {"agree": 1, "disagree": 0}, "mean_difference": 0.35, "mean_absolute_difference_as_percent_of_the_mean_size": 2.9, "mean_absolute_difference_in_changes_between_members_as_percent_of_their_mean_size": 11.1}}}, {"quantity": "the gap, in eV", "methods_and_checks": ["DFT in VASP at 0 K, in small ordered cells, from structures that the learned potential PET-MAD proposed. Each functional has its own relaxations, but for the hybrids and any G₀W₀, which are on the r²SCAN+rVV10 structures. Of the checks against measurements that bear on such cells, HSE06 passed 1 and missed none, as the members' records say. None was of a superlattice."], "members": [{"member": "BeO", "note": "Its own record lists a doubt.", "r²SCAN+rVV10": 6.14, "PBEsol": 5.13, "LDA": 5.59, "HSE06": 7.03, "dielectric-dependent hybrid": 8.18}, {"member": "CaO", "r²SCAN+rVV10": 4.66, "PBEsol": 3.95, "LDA": 3.9, "HSE06": 5.7, "dielectric-dependent hybrid": 6.66}, {"member": "ZnO", "r²SCAN+rVV10": 2.74, "PBEsol": 1.99, "LDA": 2.24, "HSE06": 3.95, "dielectric-dependent hybrid": 4.59}], "agreement": {"margin": 0.02, "all methods": {"on_each_member's_sign": {"agree": 3, "disagree": 0}, "on_each_pair's_order": {"agree": 3, "disagree": 0}}, "PBEsol against r²SCAN+rVV10": {"on_each_member's_sign": {"agree": 3, "disagree": 0}, "on_each_pair's_order": {"agree": 3, "disagree": 0}, "mean_difference": -0.823, "mean_absolute_difference_as_percent_of_the_mean_size": 18.2, "mean_absolute_difference_in_changes_between_members_as_percent_of_their_mean_size": 8.8}, "LDA against r²SCAN+rVV10": {"on_each_member's_sign": {"agree": 3, "disagree": 0}, "on_each_pair's_order": {"agree": 3, "disagree": 0}, "mean_difference": -0.603, "mean_absolute_difference_as_percent_of_the_mean_size": 13.4, "mean_absolute_difference_in_changes_between_members_as_percent_of_their_mean_size": 7.6}, "HSE06 against r²SCAN+rVV10": {"on_each_member's_sign": {"agree": 3, "disagree": 0}, "on_each_pair's_order": {"agree": 3, "disagree": 0}, "mean_difference": 1.05, "mean_absolute_difference_as_percent_of_the_mean_size": 23.2, "mean_absolute_difference_in_changes_between_members_as_percent_of_their_mean_size": 9.4}, "dielectric-dependent hybrid against r²SCAN+rVV10": {"on_each_member's_sign": {"agree": 3, "disagree": 0}, "on_each_pair's_order": {"agree": 3, "disagree": 0}, "mean_difference": 1.96, "mean_absolute_difference_as_percent_of_the_mean_size": 43.5, "mean_absolute_difference_in_changes_between_members_as_percent_of_their_mean_size": 5.6}}}]}